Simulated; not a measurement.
{"formula": "RbLiHfSe3", "space_group": "Cmcm", "property": "relaxed structure and formation energy", "method": {"name": "r²SCAN+rVV10", "program": "dft"}, "notes": ["A learned potential took the relaxation's first steps, and DFT finished it. No distortion of lower symmetry was looked for, except any that an order of spins or orbitals brings, so the crystal may be unstable against one.", "The values with spin–orbit coupling rest on a further run, with no atom moved. All the others leave it out.", "The hull is built from a list of measured and predicted phases of these elements, in the same method. Most of those were relaxed by a learned potential and then loosely by DFT, which in a few left the potential's cell as it was.", "In our tests the cohesive energies of 22 transition metals missed by 0.4 eV per atom on average, and a compound carries its elements' errors in proportion.", "A label such as Se1 counts that element's sites, in the structure's order.", "The formation energy is relative to bcc Rb, bcc Li, hcp Hf and trigonal Se.", "The gap in r²SCAN+rVV10 is typically 20 to 30% too narrow, by our tests.", "With spin–orbit coupling a gap in r²SCAN+rVV10 is usually too narrow, so it needn't be nearer the real one than the gap without."], "structure": {"cell": {"a": 3.925, "b": 14.808, "c": 10.356}, "sites": [["Rb", "4c", 0, 0.2588, 0.25], ["Li", "4c", 0, 0.5425, 0.25], ["Hf", "4a", 0, 0, 0], ["Se", "4c", 0, 0.9463, 0.25], ["Se", "8f", 0, 0.3788, 0.543]], "relaxed_in": "r²SCAN+rVV10", "before_relaxation": {"source": "a calculated one, made by putting other elements into a structure from the Materials Project or the Crystallography Open Database and relaxing it with the learned potential PET-OMat", "space_group": "Cmcm", "cell": {"a": 3.973, "b": 15.304, "c": 10.393}, "sites": [["Rb", "4c", 0, 0.2594, 0.25], ["Li", "4c", 0, 0.5388, 0.25], ["Hf", "4a", 0, 0, 0], ["Se", "4c", 0, 0.9458, 0.25], ["Se", "8f", 0, 0.3829, 0.5439]]}}, "values": {"formation_energy_eV_per_atom": -1.556, "energy_above_hull_meV_per_atom": 0, "cohesive_energy_eV_per_atom": 4.43, "band_gap_eV": 1.44, "gap_is_direct": false, "least_direct_gap_eV": 1.52, "density_g_per_cm3": 5.6, "volume_Å3_per_atom": 25.08, "magnetic_order": "none", "formation_energy_with_spin_orbit_eV_per_atom": -1.554, "band_gap_with_spin_orbit_eV": 1.33, "least_direct_gap_with_spin_orbit_eV": 1.42, "dimensions_of_bonding": 3, "is_polar": false, "nearest_neighbours_Å": {"Li–Se": 2.43, "Hf–Se": 2.7, "Rb–Se": 3.4}, "neighbours": {"Rb": "8 Se (2 at 3.40, 2 at 3.52 and 4 at 3.55 Å)", "Li": "4 Se (2 at 2.43 and 2 at 2.44 Å) [LiSe₄ tetrahedron, angles 106 to 123°]", "Hf": "6 Se (4 at 2.70 and 2 at 2.71 Å) [HfSe₆ octahedron, angles 87 to 93°]", "Se1": "2 Li at 2.43 Å (108° apart), 2 Hf at 2.71 Å and 2 Rb at 3.40 Å", "Se2": "1 Li at 2.44 Å, 2 Hf at 2.70 Å and 3 Rb (1 at 3.52 and 2 at 3.55 Å)"}, "shortest_distances_of_other_pairs_Å": {"Li–Hf": 3.31, "Rb–Li": 3.76, "Rb–Rb": 3.92, "Li–Li": 3.92, "Hf–Hf": 3.92}, "lowest_mixture_of_other_formulas": [{"formula": "Li2HfSe3", "space_group": "C2/m", "share_of_atoms": 0.5, "formation_energy_eV_per_atom": -1.527, "structure_is_from": "Alexandria"}, {"formula": "Rb2HfSe3", "space_group": "Pnma", "share_of_atoms": 0.5, "formation_energy_eV_per_atom": -1.569, "structure_is_from": "Alexandria"}], "energy_above_that_mixture_meV_per_atom": -8}, "notes_on_the_results": {"notes": ["Through its 4 Se, Li shares edges with 4 Hf, and corners with 2 Li (Li–Se–Li 108°). Through its 6 Se, Hf shares edges with 4 Li and 2 Hf, and corners with 2 Hf (Hf–Se–Hf 146°). That count leaves out Rb.", "Another structure of this formula, one from OQMD in space group Pnma, is level with the crystal, and its volume is about 5% larger.", "No moments survive from a start with parallel spins.", "The band gap is indirect, from Γ to the zone-boundary point k = (0.5, 0.5, 0). The least direct gap lies at Γ. Here k is in the reciprocal axes of the conventional cell."], "on_the_method": {"known_error": "On compounds with a large volume per atom in our tests, it missed measured formation enthalpies by 0.06 eV per atom and volumes by 1.7% on average. Its competing phases and elements may have used any of our builds. Put on one zero, their energies agreed within 0.13 meV per atom in nine of ten, but about one magnetic run in fifty ended in another state."}}, "run_times": {"relaxation_and_ground_state": ["The learned potential PET-MAD, first guess at the structure, which DFT may not use (12 atoms): 13 s on 4 vCPUs (AMD EPYC).", "r²SCAN+rVV10 single point, 3 runs (12 atoms): from 11 s (48 k-points, spin-polarised) to 26 s (144 k-points) on 4 vCPUs, summing to 54 s.", "r²SCAN+rVV10 relaxation (12 atoms, 48 k-points, 6 steps): 8 s on 16 vCPUs (Intel Xeon).", "r²SCAN+rVV10 single point with band energies (12 atoms, 48 k-points, bands at 67 k-points): 6 s on 16 vCPUs (AMD EPYC).", "r²SCAN+rVV10 single point with band energies (12 atoms, 48 k-points, bands at 30 k-points): 18 s on 4 vCPUs (Intel Xeon).", "r²SCAN+rVV10+SOC single point with band energies, 2 runs (12 atoms, 24 k-points): 9 s (with a search for the band edges over many further k-points) and 22 s (bands at 11 k-points) on 16 vCPUs.", "Together these used 18 vCPU-minutes."]}}